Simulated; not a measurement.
{"formula": "Fe3Pt", "space_group": "Pm-3m", "property": "relaxed structure and ground state", "method": {"name": "r²SCAN", "program": "ABINIT 10.8.3", "in_general": "The crystal is relaxed with density functional theory in ABINIT, a plane-wave PAW code, using r²SCAN, a meta-GGA functional, with spin. DFT starts from a learned potential's guess (PET-MAD or PET-OMat) where that lies near the starting structure, and from the starting structure too where the guess goes far. A few collinear magnetic orders are tried wherever a moment survives, and the relaxation keeps the starting symmetry unless such an order lowers it. All this is at 0 K, for perfectly ordered crystals, without zero-point energy, spin–orbit coupling, a Hubbard U or long-range dispersion forces. ABINIT's PAW files are the JTH set, which was made with PBE.", "caveats": ["In our tests r²SCAN made most magnetic metals' net moments too large, a few by over half. A weak moment can be several times too large, and even a large one may not be real.", "r²SCAN puts the magnetic metals Cr, Fe and Co too low in energy beside many of their compounds, so one that has been made can seem unstable, most of all where that element is among its competing phases. In our tests, the formation energies of CoSb, Co₂P, Zr₂Co, HfCo₂, FeGe, FeSi and Cr₃Si lay about 0.1 to 0.2 eV per atom above measured ones, but those of Pt's alloys with Cr or Fe (CrPt₃, FePt, FePt₃ and Fe₃Pt) lay about as far below."]}, "notes": ["r²SCAN puts the magnetic metals Cr, Fe and Co too low in energy beside many of their compounds, so one that has been made can seem unstable, most of all where that element is among its competing phases. In our tests, the formation energies of CoSb, Co₂P, Zr₂Co, HfCo₂, FeGe, FeSi and Cr₃Si lay about 0.1 to 0.2 eV per atom above measured ones, but those of Pt's alloys with Cr or Fe (CrPt₃, FePt, FePt₃ and Fe₃Pt) lay about as far below.", "In our tests r²SCAN made most magnetic metals' net moments too large, a few by over half. A weak moment can be several times too large, and even a large one may not be real."], "values": {"volume_Å3_per_atom": 13.18, "density_g_per_cm3": 11.43, "formation_energy_eV_per_atom": -0.153, "band_gap_eV": 0.0, "magnetic_order": "ferromagnetic", "net_spin_moment_μB_per_formula_unit": 9.42, "largest_atomic_spin_moment_μB": 3.13}, "structure": {"cell": {"a": 3.749}, "sites": [["Fe", "3c", 0, 0.5, 0.5], ["Pt", "1a", 0, 0, 0]], "relaxed_in": "r²SCAN", "starting_structure": "a measured one from the Crystallography Open Database", "before_relaxation": {"space_group": "Pm-3m", "cell": {"a": 3.73}, "sites": [["Fe", "3c", 0, 0.5, 0.5], ["Pt", "1a", 0, 0, 0]]}}, "measured": ["Measured at an unlisted temperature: a = 3.730 Å (Buschow et al., Journal of Magnetism and Magnetic Materials 38, 1, 1983; COD 1523353). The relaxed volume is 1.5% larger."], "notes_on_the_results": {"notes": ["Relaxed Fe₃Pt: space group Pm-3m, 4 atoms in the primitive cell, 13.18 Å³ per atom, 11.43 g/cm³", "Neighbours: Fe has 8 Fe at 2.65 Å and 4 Pt at 2.65 Å [cuboctahedron]. Pt has 12 Fe at 2.65 Å [cuboctahedron]. The shortest Pt–Pt distance is 3.75 Å.", "Formation energy: −0.153 eV per atom, from ferromagnetic bcc Fe (space group Im-3m) and fcc Pt (space group Fm-3m).", "Magnetism: ferromagnetic, with a net moment of 9.42 μB per formula unit (μ₀M = 2.084 T). The moments within atomic spheres, whose radii are about 0.4 of each atom's shortest bond and so grow with it, are Fe 3.13, Pt 0.38 μB.", "This is the lowest state found from eight collinear starts (one more did not converge). On the structure relaxed from parallel spins, rougher runs with fewer k-points give the states these energies in meV per Fe, by the share of Fe–Fe pairs that are opposed: parallel, 0; 1/3 at 2.65 Å and 1/3 at 3.75 Å, +127; 1/4 at 2.65 Å and half at 3.75 Å, +142; half at 2.65 Å and 2/3 at 3.75 Å, +188. With each relaxed and with the full k-points, the best other state lies 115 meV per Fe higher. The list leaves out further states, from +272 up.", "Band gap (r²SCAN): none, so it is a metal. The density of states at the Fermi level, averaged over about 0.1 eV, is 0.93 per eV per atom. Its spin polarisation is 77%, in favour of the minority spin."]}, "run_times": {"this_calculation": ["ABINIT, r²SCAN single point, 11 runs: from 46 s (4 atoms, 500 k-points, light settings) to 34 min (16 atoms, 108 k-points, spin-polarised, light settings) on 16 vCPUs, summing to 93 min.", "The learned potential PET-OMat, finite-difference Hessian to precondition DFT's relaxation, 5 runs: from 9 s to 11 s (both of those: 4 atoms) on 4 vCPUs (AMD EPYC), summing to 48 s.", "ABINIT, r²SCAN relaxation, 5 runs (spin-polarised): from 3.0 min (4 atoms, 500 k-points, 3 steps) to 38 min (8 atoms, 180 k-points, 5 steps) on 16 vCPUs, summing to 97 min.", "ABINIT, r²SCAN single point, with its SCF unconverged, 2 runs (8 atoms, 216 k-points, spin-polarised, light settings): 71 to 77 min each on 16 vCPUs (AMD EPYC).", "ABINIT, check of an input that wasn't run, unfinished: 1 s on 16 vCPUs (AMD EPYC).", "ABINIT, r²SCAN single point with band energies (4 atoms, 2,048 k-points, bands at 85 k-points, spin-polarised): 4.3 min on 16 vCPUs (AMD EPYC).", "Together these used 91 vCPU-hours."]}}